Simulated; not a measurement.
{"formula": "Ga4Sn", "space_group": "C2/m", "property": "plasma frequency and Fermi velocity", "method": {"name": "r²SCAN", "program": "The DFT code and BoltzTraP2 26.3.1", "known_error": "In our tests on 28 metals, its plasma frequencies missed the measured ones by 13% in the median and were mostly too high, most of all in the magnets Fe and FeSn, at 1.7 and 2.6 times the measured."}, "notes": ["BoltzTraP2 interpolated the bands from 4095 irreducible k-points. The sums over the Fermi surface are at 300 K, without spin–orbit coupling. The plasma frequency is Drude's, unscreened. All electrons are taken to have one mean free path λ, which isn't calculated. Correlations that make electrons heavier are left out.", "The remaining notes are on the crystal's structure and ground state.", "r²SCAN puts grey tin, the reference for Sn, about 0.1 eV per atom too far below white tin, the metal (against the real difference in Mehl et al., arXiv:2010.07168). So a metal's formation energy can be about 0.1 eV too high for each Sn atom, as our fit to measured intermetallics also finds, with a wide scatter. That changes its energy above the hull only where elemental Sn is a competing phase."], "caution": "The crystal's structure or ground state is in some doubt; see the notes after the results.", "values": {"plasma_frequency_eV": 6.82, "rms_fermi_velocity_1e5_m_per_s": 11.1, "resistivity_times_mean_free_path_1e-16_ohm_m2": 12.7, "lowest_plasma_frequency_eV": 5.88, "highest_plasma_frequency_eV": 7.26, "resistivity_times_mean_free_path_along_best_axis_1e-16_ohm_m2": 11.4, "resistivity_times_mean_free_path_along_worst_axis_1e-16_ohm_m2": 15.6}, "structure": {"cell": {"a": 7.741, "b": 4.255, "c": 6.589, "beta": 101.61}, "sites": [["Ga", "4i", 0.2892, 0, 0.6618], ["Ga", "4i", 0.3771, 0, 0.2824], ["Sn", "2a", 0, 0, 0]], "relaxed_in": "r²SCAN", "starting_structure": "a calculated one from the Alexandria database"}, "ground_state": {"method": "r²SCAN", "program": "dft", "energy_above_hull_meV_per_atom": 107, "magnetic_order": "none"}, "notes_on_the_results": {"notes": ["The plasma frequency is 7.26 eV at 15° from the normal to the ab plane, 7.21 along b and 5.88 at 15° from a, with a root mean square of 6.82. On their own k-mesh, these sums have 0.30 states per eV and atom at the Fermi level.", "The resistivity times λ is 11.4 × 10⁻¹⁶ Ω m² along b, 11.8 at 13° from the normal to the ab plane and 15.6 at 13° from a, with a harmonic mean of 12.7.", "The remaining notes are on the crystal's structure and ground state.", "Started from a learned potential's guess instead, DFT relaxes the crystal into another form, with space group P-3m1 and 20.90 Å³ per atom, which is 24 meV per atom lower, and which the energy above the hull doesn't count."]}, "run_times": {"this_property": ["r²SCAN single point with band energies (5 atoms, 405 k-points, bands at 184 k-points): 12 s on 4 vCPUs (AMD EPYC).", "r²SCAN single point with band energies, 7 runs (5 atoms, 405 k-points): from 7 s (bands at 580 k-points) to 17 s (bands at 2,047 k-points) on 16 vCPUs (AMD EPYC), summing to 72 s.", "BoltzTraP2, band interpolation and Boltzmann transport, 3 runs (5 atoms, 5 bands): from 12 s (184 irreducible k-points) to 20 s (1,418 irreducible k-points) on 4 vCPUs (AMD EPYC), summing to 44 s.", "BoltzTraP2, band interpolation and Boltzmann transport (5 atoms, 5 bands, 4,095 irreducible k-points): 38 s on 32 vCPUs (AMD EPYC).", "Together these used 43 vCPU-minutes."]}}